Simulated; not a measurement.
{"formula": "VF4", "space_group": "P2_1/c", "property": "Raman spectrum", "method": {"name": "harmonic modes at Γ, from force constants by displacements in r²SCAN+U+rVV10, and Raman tensors by perturbation theory in PBEsol, with Placzek's formula for a powder's areas at 532 nm and 300 K, off resonance", "program": "The DFT code, with our own scripts for the modes, their symmetries and their areas", "known_error": "In our tests on 11 magnets with a gap, ten of them with a U, half of 62 measured Raman lines were met within 1.2%, and nine in ten within 3.8%."}, "notes": ["Strongest means of largest area. Widths aren't calculated, and a narrow line may stand taller.", "At third order the DFT code takes a magnet only in a GGA without a U, whose gap is usually far too narrow, and the response may then be several times too large. So the lines' areas, the permittivity and any longitudinal frequency are unsettled, and nothing that rests on them counts as a value.", "Only a few kinds of bond are examined in naming a mode's motion, so it may also stretch others.", "Scattering by magnons is left out.", "The remaining notes are on the crystal's structure and ground state.", "In our tests on five chlorides and bromides, the gap in r²SCAN with a U was up to 1.5 eV too narrow. We have tested no fluoride, whose gap may be several eV too narrow.", "r²SCAN+U+rVV10 can choose the wrong magnetic order, or give one to a crystal that really has none.", "A U can give moments to a compound with one d electron that really has none, as it does the metal SrVO₃, and VO₂, whose ions really pair."], "caution": "Some of these results are doubtful; see the notes after them.", "values": {"lines_allowed_by_symmetry": 12, "strongest_line_cm-1": null, "strongest_line_percent_of_area": null, "strongest_line_efficiency_1e-9_per_cm_per_sr": null, "total_efficiency_1e-9_per_cm_per_sr": null, "lines": [{"frequency_cm-1": 82, "symmetry": "Ag", "area_percent_of_strongest": null, "kinetic_energy_and_motion": "F 100%"}, {"frequency_cm-1": 130, "symmetry": "Bg", "area_percent_of_strongest": null, "kinetic_energy_and_motion": "F 100%"}, {"frequency_cm-1": 161, "symmetry": "Ag", "area_percent_of_strongest": null, "kinetic_energy_and_motion": "F 100%"}, {"frequency_cm-1": 204, "symmetry": "Bg", "area_percent_of_strongest": null, "kinetic_energy_and_motion": "F 100%"}, {"frequency_cm-1": 225, "symmetry": "Ag", "area_percent_of_strongest": null, "kinetic_energy_and_motion": "F 100%"}, {"frequency_cm-1": 294, "symmetry": "Bg", "area_percent_of_strongest": null, "kinetic_energy_and_motion": "F 100%"}, {"frequency_cm-1": 333, "symmetry": "Ag", "area_percent_of_strongest": null, "kinetic_energy_and_motion": "F 100%"}, {"frequency_cm-1": 344, "symmetry": "Bg", "area_percent_of_strongest": null, "kinetic_energy_and_motion": "F 100%"}, {"frequency_cm-1": 512, "symmetry": "Ag", "area_percent_of_strongest": null, "kinetic_energy_and_motion": "F 100%; stretches V–F"}, {"frequency_cm-1": 565, "symmetry": "Bg", "area_percent_of_strongest": null, "kinetic_energy_and_motion": "F 100%; stretches V–F"}, {"frequency_cm-1": 691, "symmetry": "Ag", "area_percent_of_strongest": null, "kinetic_energy_and_motion": "F 100%; stretches V–F"}, {"frequency_cm-1": 703, "symmetry": "Bg", "area_percent_of_strongest": null, "kinetic_energy_and_motion": "F 100%; stretches V–F"}], "optical_modes_by_where_symmetry_allows_them": {"Raman": "6Ag + 6Bg", "infrared": "8Au + 7Bu"}, "mean_electronic_permittivity_in_PBEsol": null}, "structure": {"cell": {"a": 5.201, "b": 4.931, "c": 5.333, "beta": 118.1}, "sites": [["V", "2a", 0, 0, 0], ["F", "4e", 0.1055, 0.1879, 0.3516], ["F", "4e", 0.3507, 0.625, 0.6357]], "relaxed_in": "r²SCAN+U+rVV10 (U = 1 eV on V)", "starting_structure": "a measured one from the Crystallography Open Database"}, "ground_state": {"method": "r²SCAN+U+rVV10", "program": "dft", "energy_above_hull_meV_per_atom": 0, "magnetic_order": "antiferromagnetic"}, "notes_on_the_results": {"notes": ["Those differ slightly, which adds to the error of any difference between the runs, and can by itself fail a check.", "By the unsettled areas, the line of largest area, at 82 cm⁻¹ and of symmetry Ag, has an efficiency of 935 × 10⁻⁹ per cm and steradian, and 25% of the area of all the lines. Together, they have 3689 × 10⁻⁹ per cm and steradian.", "The line at 691 cm⁻¹ is 75% as strong as the strongest, so the calculation's error could make them change places.", "For the three strongest lines by the unsettled areas, the sites with at least 15% of the kinetic energy are: F1 (51%) and F2 (49%) in the Ag line at 82 cm⁻¹; F2 (100%) in the Ag line at 691 cm⁻¹; F1 (78%) and F2 (22%) in the Ag line at 333 cm⁻¹. An element's sites are numbered in the structure's order.", "With a least direct gap of only 0.74 eV in PBEsol, the Raman strengths are rough, and in our test a gap of 1.2 eV gave ZnO the wrong strongest line. They grow fast as a gap narrows, so any error in the gap shows in them, and a laser of 2.33 eV that is near the real gap, or above it, gives other strengths, by resonance.", "A separate calculation of its harmonic spectrum, by frozen waves, found no imaginary mode at its own wavevectors.", "The remaining notes are on the crystal's structure and ground state.", "Its volume ends 6% smaller than in the measured structure from which it began. The calculation leaves out thermal and zero-point expansion."]}, "run_times": {"this_property": ["r²SCAN+U+rVV10 finite-difference Γ-point phonons with their ground state (10 atoms, 120 k-points, spin-polarised): 4.9 min on 16 vCPUs (Intel Xeon).", "PBEsol single point (10 atoms, 96 k-points, spin-polarised): 8 s on 4 vCPUs (Intel Xeon).", "PBEsol DFPT Raman tensors and χ⁽²⁾ with their ground state (10 atoms, 5×5×5 k-mesh, 6×6×6 k-mesh for the field's response in a reduced basis, spin-polarised): 16 min on 16 vCPUs (Intel Xeon).", "PBEsol single point (10 atoms, 96 k-points, spin-polarised): 17 s on 4 vCPUs (Intel Xeon).", "PBEsol single point (10 atoms, 300 k-points, spin-polarised): 13 s on 16 vCPUs (Intel Xeon).", "PBEsol single point with band energies, 2 runs (10 atoms, 300 k-points, spin-polarised): 20 s (bands at 55 k-points) and 39 s (bands at 514 k-points) on 16 vCPUs (Intel Xeon).", "Together these used 6.0 vCPU-hours."]}}